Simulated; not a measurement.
{"formula": "Ba2Sr3Ca7", "space_group": "P2/m", "property": "electric field gradients and quadrupole couplings", "method": {"name": "r²SCAN", "program": "dft", "known_error": "In our tests on 74 crystals, none a known magnet or with a U, 83 quadrupole couplings lay typically 10% from the measured ones, but small ones can be far off, and in four salts with nearly degenerate d orbitals Fe's Mössbauer splittings were mostly 1.6 to 3 times too large."}, "notes": ["The gradients are for atoms at rest. Vzz is the tensor's principal value of largest size. A coupling is the size of eQVzz/h, for the isotope's tabulated quadrupole moment Q (Stone, IAEA, INDC(NDS)-0833, 2021). A site's number counts its element's sites in the structure's order."], "caution": "Some of these results are doubtful; see the notes after them.", "structure": {"cell": {"a": 6.63, "b": 4.121, "c": 22.56, "beta": 93.56}, "sites": [["Ba", "2m", 0.2085, 0, 0.2877], ["Sr", "1a", 0, 0, 0], ["Sr", "2n", 0.2721, 0.5, 0.6201], ["Ca", "1e", 0.5, 0.5, 0], ["Ca", "2m", 0.2418, 0, 0.4581], ["Ca", "2m", 0.3213, 0, 0.836], ["Ca", "2n", 0.1776, 0.5, 0.1369]], "relaxed_in": "r²SCAN", "starting_structure": "a calculated one from the Alexandria database"}, "values": {"sites": {"Ba": {"Vzz_1e21_V_per_m2": 5.2, "asymmetry": 0.31, "Vzz_axis": "along b", "isotope": "137Ba", "quadrupole_coupling_size_MHz": 29.7, "highest_NQR_line_MHz": 15.1}, "Sr1": {"Vzz_1e21_V_per_m2": null}, "Sr2": {"Vzz_1e21_V_per_m2": null}, "Ca1": {"Vzz_1e21_V_per_m2": null}, "Ca2": {"Vzz_1e21_V_per_m2": 0.85, "asymmetry": 0.8, "isotope": "43Ca", "quadrupole_coupling_size_MHz": 0.837, "highest_NQR_line_MHz": 0.167}, "Ca3": {"Vzz_1e21_V_per_m2": null}, "Ca4": {"Vzz_1e21_V_per_m2": 1.0, "asymmetry": 0.28, "isotope": "43Ca", "quadrupole_coupling_size_MHz": 0.983, "highest_NQR_line_MHz": 0.209}}}, "ground_state": {"method": "r²SCAN", "program": "dft", "energy_above_hull_meV_per_atom": 88, "magnetic_order": "ferromagnetic", "kind_of_order_is_decided_in_this_method": false}, "notes_on_the_results": {"notes": ["The run for the nuclei lost most of the crystal's weak moments, so its values aren't those of the magnetic state.", "In 10²¹ V/m², Vzz comes out as −1.35 (asymmetry 1.00) at Sr1, −1.4 (asymmetry 0.00) at Sr2, −0.69 (asymmetry 0.36) at Ca1 and −0.37 (asymmetry 0.56) at Ca3. That isn't given as a value, since it changes much with the k-points.", "At Ba, a coarser mesh of k-points changes the gradient by 15%.", "At Ca2 and Ca4, a coarser mesh of k-points may change the gradient by up to a quarter, or by 0.04 × 10²¹ V/m² where it is small.", "Where the asymmetry is near 1, Vzz's sign and axis say little.", "The remaining notes are on the crystal's structure and ground state.", "The magnetic order is undecided, since no order with opposed spins was tried. DFT often gives a metal weak moments that the real one lacks, so this one's may not be real."]}, "run_times": {"this_property": ["r²SCAN single point with electric field gradients, 2 runs (12 atoms, spin-polarised): 5.6 min (308 k-points) and 26 min (144 k-points) on 16 vCPUs (AMD EPYC)."]}}